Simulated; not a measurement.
{"formula": "AuCrGeSe3", "space_group": "Cmcm", "property": "effective masses", "method": {"name": "r²SCAN without spin–orbit coupling or phonons, as the bare bands' conductivity masses, averaged over each edge's carriers at 300 K", "program": "The DFT code and BoltzTraP2 26.3.1", "known_error": "We have no test on magnets, whose masses depend strongly on the functional."}, "notes": ["A carrier's mass is the harmonic mean over directions.", "The distance to the next band is the least at one k-point, among the states within 0.1 eV of the edge.", "Spin–orbit coupling on its heavy atoms can change the masses markedly.", "The moments are held in their order, which a real crystal may have lost at 300 K. Another order, even of nearly the same energy, can halve or double a heavy mass.", "The remaining notes are on the crystal's structure and ground state.", "r²SCAN can choose the wrong magnetic order, or give one to a crystal that really has none."], "caution": "Some of these results are doubtful; see the notes after them.", "structure": {"cell": {"a": 3.75, "b": 13.601, "c": 10.141}, "sites": [["Au", "4c", 0, 0.3287, 0.25], ["Cr", "4a", 0, 0, 0], ["Ge", "4c", 0, 0.6811, 0.25], ["Se", "4c", 0, 0.0467, 0.25], ["Se", "8f", 0, 0.3736, 0.0152]], "relaxed_in": "r²SCAN", "starting_structure": "a calculated one from the Open Quantum Materials Database"}, "values": {"electron_mass_mₑ": 1.7, "electron_masses_by_direction_mₑ": {"along c": 1.4, "along b": 1.7, "along a": 1.9}, "electron_density_of_states_mass_mₑ": 4.4, "effective_density_of_conduction_states_at_300_K_per_cm3": 2.3e+20, "distance_to_the_next_conduction_band_of_its_spin_eV": 0.0, "hole_mass_mₑ": 0.8, "hole_masses_by_direction_mₑ": {"along a": 0.61, "along b": 0.69, "along c": 1.5}, "hole_density_of_states_mass_mₑ": 0.83, "effective_density_of_valence_states_at_300_K_per_cm3": 1.9e+19, "distance_to_the_next_valence_band_of_its_spin_eV": 0.16}, "ground_state": {"method": "r²SCAN", "program": "dft", "energy_above_hull_meV_per_atom": 81, "magnetic_order": "antiferromagnetic"}, "notes_on_the_results": {"notes": ["Two bands of one spin meet at the conduction bottom.", "The gap of these bands, 0.47 eV, is well under HSE06's, 0.83, but HSE06 can overstate the gaps of such compounds, so either may be the nearer.", "The real crystal may be a metal, without these band edges.", "The magnetic cell is twice as large as the crystal's primitive cell. That folds the bands, so the next band can be the same one, brought from another wavevector.", "The remaining notes are on the crystal's structure and ground state.", "Without a U, the gap in r²SCAN of a compound with moments on an open d shell can be several times too narrow."]}, "run_times": {"this_property": ["r²SCAN single point with band energies, 6 runs (24 atoms, 216 k-points, spin-polarised): from 60 s (bands at 28 k-points) to 3.4 min (bands at 320 k-points) on 16 vCPUs (AMD EPYC), summing to 14 min.", "BoltzTraP2, band interpolation and Boltzmann transport (24 atoms, 16 bands, 667 irreducible k-points): 11 s on 4 vCPUs (AMD EPYC).", "Together these used 3.7 vCPU-hours."]}}